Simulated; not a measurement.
{"formula": "CaYbGe2N4", "space_group": "I-4", "property": "effective masses", "method": {"name": "r²SCAN without spin–orbit coupling or phonons, as the bare bands' conductivity masses, averaged over each edge's carriers at 300 K", "program": "The DFT code and BoltzTraP2 26.3.1"}, "notes": ["A carrier's mass is the harmonic mean over directions.", "The distance to the next band is the least at one k-point, among the states within 0.1 eV of the edge.", "Spin–orbit coupling on its heavy atoms can change the masses markedly.", "Values are capped at 50 mₑ. A heavier mass is only rough, and the interpolation's noise can make it far too light.", "r²SCAN puts ytterbium's filled 4f states too high, so the holes here may be theirs where a real crystal's aren't.", "Coordinates of k are in the reciprocal axes of the conventional cell.", "The remaining notes are on the crystal's structure and ground state.", "r²SCAN binds trivalent Yb too weakly, by about 0.6 eV for each Yb atom beyond its usual error, and divalent YbCl₂ by 0.4, in our tests against measurement.", "r²SCAN puts ytterbium's filled 4f states too high, so the real gap may be much wider than r²SCAN's.", "With spin–orbit coupling a gap in r²SCAN is usually too narrow, so it needn't be nearer the real one than the gap without."], "caution": "Some of these results are doubtful; see the notes after them.", "structure": {"cell": {"a": 5.414, "c": 7.187}, "sites": [["Ca", "2a", 0, 0, 0], ["Yb", "2c", 0, 0.5, 0.25], ["Ge", "2b", 0, 0, 0.5], ["Ge", "2d", 0, 0.5, 0.75], ["N", "8g", 0.1713, 0.2499, 0.6248]], "relaxed_in": "r²SCAN", "starting_structure": "a calculated one from the Open Quantum Materials Database"}, "values": {"electron_mass_mₑ": 0.38, "electron_density_of_states_mass_mₑ": 0.38, "effective_density_of_conduction_states_at_300_K_per_cm3": 5.9e+18, "conduction_bottom_at": "Γ", "distance_to_the_next_conduction_band_eV": 1.35, "hole_mass_mₑ": "over 50", "hole_masses_by_direction_mₑ": {"in the ab plane": "over 50", "along c": "over 50"}, "hole_density_of_states_mass_mₑ": "over 50", "valence_top_at": "zone-boundary point k = (0.5, 0.5, 0)", "distance_to_the_next_valence_band_eV": 0.0}, "ground_state": {"method": "r²SCAN", "program": "dft", "energy_above_hull_meV_per_atom": 54, "magnetic_order": "none"}, "notes_on_the_results": {"notes": ["The valence band comes within 0.02 eV of its top at Γ too.", "Holes, whose edge lies at the zone-boundary point k = (0.5, 0.5, 0): 300 mₑ in the ab plane and 420 along c, with a harmonic mean of 330. Their band comes within 0.02 eV of that edge at Γ, where the gap counts as direct. Their density-of-states mass, with all bands and valleys, is 100 mₑ. At the edge's own wavevector, the next band lies 0.03 eV lower. Among the states within 0.1 eV of the edge, that vertical distance falls to zero.", "The gap of these bands, 0.28 eV, is well under HSE06's, 2.05, so their edges may be other states than the real ones, or have other shapes.", "A check of the slopes at some points suggests that the interpolation makes the holes about 12% too heavy.", "The remaining notes are on the crystal's structure and ground state.", "Spin–orbit coupling takes the ground state's density of states at the Fermi level from 0.00 to 0.93 per eV per atom."], "on_the_method": {"known_error": "We have no test on bands as narrow as its holes', whose masses depend strongly on the functional, and whose real carriers often hop as small polarons."}}, "run_times": {"this_property": ["r²SCAN single point with band energies, 4 runs (8 atoms, 192 k-points): from 17 s (bands at 40 k-points) to 25 s (bands at 60 k-points) on 4 vCPUs (Intel Xeon), summing to 82 s.", "r²SCAN single point with band energies, 2 runs (8 atoms, 192 k-points, bands at 320 k-points): 13 to 16 s each on 16 vCPUs (Intel Xeon).", "BoltzTraP2, band interpolation and Boltzmann transport (8 atoms, 8 bands, 217 irreducible k-points): 25 s on 4 vCPUs (AMD EPYC).", "Together these used 15 vCPU-minutes."]}}